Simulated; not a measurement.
{"formula": "RbAg3SeS", "space_group": "C2/m", "property": "orbital make-up of the electronic states", "method": {"name": "r²SCAN, with Löwdin's projections of the states", "program": "our DFT code", "known_error": "In our tests on 61 crystals, our DFT code and VASP agreed within 0.05 eV on a centre and 1 point on a share nine times in ten, but another choice of orbitals often changes a share by 10 to 60% of itself, and typically moves a centre by 0.1 eV, or by 0.3 for an early metal's d and 0.7 for a metal's p."}, "notes": ["Our DFT code projects the states on free atoms' orbitals, made orthogonal by Löwdin's method, and our own script averages over energy, so counts and shares are approximate.", "A shell's centre is the mean energy of the middle 80% of its filled states, over all its element's atoms, and its marks are the means around their 10% and 90% points. Its count includes its share of the bonds, so a formally empty shell has one too.", "Energies are from the valence-band top, and states are counted down to −12 eV, or −17 for Rb 4p, Se 4p and S 3p. A shell may have gaps between its marks, so its centre is a mean and needn't be a level. Weight in a distant band can pull a mark far out, and the centre too.", "The shares of the highest filled and the lowest empty state are means over any states that are degenerate with them. Those within 0.3 eV can differ, since a flatter band nearby can outweigh that state.", "These states are calculated without spin–orbit coupling, which would split Rb 4p and Se 4p.", "The remaining notes are on the crystal's structure and ground state.", "r²SCAN puts Cu's and Ag's filled d levels too high, so such a compound's gap is typically 0.6 to 1.1 eV too narrow, and can close."], "caution": "Some of these results are doubtful; see the notes after them.", "values": {"filled_shells": {"Rb 4p": {"electrons_per_atom": 6.0, "centre_eV": -11.28, "lower_mark_eV": -11.4, "upper_mark_eV": -11.2}, "Ag 4d": {"electrons_per_atom": 9.8, "centre_eV": -3.97, "lower_mark_eV": -5.2, "upper_mark_eV": -2.4}, "Se 4p": {"electrons_per_atom": 5.0, "centre_eV": -2.6, "lower_mark_eV": -5.1, "upper_mark_eV": -0.6}, "S 3p": {"electrons_per_atom": 5.0, "centre_eV": -2.69, "lower_mark_eV": -5.3, "upper_mark_eV": -0.7}}, "shares_within_0.3_eV_of_the_valence_band_top_percent": {"Se 4p": 42, "S 3p": 28, "Ag 4d": 26, "the rest": 3}, "shares_within_0.3_eV_of_the_conduction_band_bottom_percent": {"Se 4p": 18, "S 3p": 16, "Ag 4d": 7, "the rest": 59}, "shares_of_the_highest_filled_state_percent": {"Se 4p": 50, "S 3p": 25, "Ag 4d": 23, "the rest": 1}, "shares_of_the_lowest_empty_state_percent": {"Se 4p": 13, "S 3p": 11, "Ag 4d": 7, "the rest": 69}}, "structure": {"cell": {"a": 16.489, "b": 4.31, "c": 8.896, "beta": 113.82}, "sites": [["Rb", "4i", 0.128, 0, 0.0443], ["Ag", "4i", 0.0558, 0, 0.4004], ["Ag", "4i", 0.3132, 0, 0.5614], ["Ag", "4i", 0.4102, 0, 0.3493], ["Se", "4i", 0.1998, 0, 0.7014], ["S", "4i", 0.4783, 0, 0.7748]], "relaxed_in": "r²SCAN", "starting_structure": "a calculated one, made by putting other elements into a structure from the Materials Project or the Crystallography Open Database and relaxing it with the learned potential PET-OMat"}, "ground_state": {"method": "r²SCAN", "program": "our DFT code", "energy_above_hull_meV_per_atom": 0, "magnetic_order": "none"}, "notes_on_the_results": {"notes": ["The highest energy at which Rb 4p holds most of the states is −11.11 eV, and the next band begins 5.45 eV above that.", "The rest of the states lies in shells that aren't named, such as most elements' outer s, or in no orbital, as between the atoms. At the conduction-band bottom it is so large that the named shells are a poor description. Most metals' empty p shells aren't projected on, so their neighbours' counts and shares take in part of that weight."]}, "run_times": {"this_property": ["Our DFT code, r²SCAN single point with density of states (12 atoms, 196 k-points, 1,372-point k-mesh for the density of states): 2.0 min on 16 vCPUs (Intel Xeon)."]}}